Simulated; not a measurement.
{"formula": "Ba4La2RuSbO12", "space_group": "C2/m", "property": "infrared spectrum", "method": {"name": "r²SCAN, from the harmonic vibrations at Γ and the Born charges, with those charges from Berry phases, and with the electronic permittivity in HSE06", "program": "dft", "known_error": "In our tests of r²SCAN on 200 measured infrared and Raman lines of 41 crystals, half of the frequencies were within 1.6% and nine in ten within 7%, soft ones worst, but no intensity was compared with a measurement; none of those tests was on a magnet."}, "notes": ["In our tests HSE06's electronic permittivity was 5% below the measured one in MnO, and 7 to 25% below PBEsol+U's in four oxides.", "By symmetry, the optical modes are 16Ag + 11Bg, seen in Raman spectra alone; and 12Au + 18Bu, seen in infrared spectra alone.", "Only a few kinds of bond are examined in naming a mode's motion, so it may also stretch others.", "The magnetic order has less symmetry than the atoms, and the modes are averaged over its domains, so any splitting that it causes is left out.", "The lines are at their harmonic, transverse frequencies. Stability away from Γ wasn't calculated. Intensities are areas, averaged over directions and for a mole of the formula as it's written. A relative one has the largest as 100, and is null where symmetry forbids the line. Brackets give the direction of the field that is absorbed. Only the main shares of the kinetic energy are given.", "The values leave out spin–orbit coupling.", "The remaining notes are on the crystal's structure and ground state.", "The magnetic orders were compared without spin–orbit coupling, which is strong on Ru, and can change which is lowest.", "r²SCAN can choose the wrong magnetic order, or give one to a crystal that really has none."], "caution": "Some of these results are doubtful; see the notes after them.", "structure": {"cell": {"a": 10.494, "b": 6.062, "c": 10.58, "beta": 108.97}, "sites": [["Ba", "4i", 0.1222, 0, 0.371], ["Ba", "4i", 0.3707, 0, 0.1155], ["La", "4i", 0.2511, 0, 0.7482], ["Ru", "2a", 0, 0, 0], ["Sb", "2d", 0, 0.5, 0.5], ["O", "4i", 0.0932, 0, 0.8659], ["O", "4i", 0.4212, 0, 0.6479], ["O", "8j", 0.1245, 0.2279, 0.1009], ["O", "8j", 0.131, 0.2678, 0.5952]], "relaxed_in": "r²SCAN", "starting_structure": "a calculated one from the Materials Project"}, "values": {"infrared_active_lines": 30, "strongest_line_cm-1": 545, "its_intensity_km_per_mol": 3069, "total_intensity_km_per_mol": 21798, "highest_polar_longitudinal_frequency_cm-1": 714, "lines": [{"frequency_cm-1": 45, "symmetry": "Bg", "relative_intensity": null, "raman_active": true, "kinetic_energy": "O 99%"}, {"frequency_cm-1": 52, "symmetry": "Ag", "relative_intensity": null, "raman_active": true, "kinetic_energy": "Ba 60%, O 21%, La 20%"}, {"frequency_cm-1": 55, "symmetry": "Bg", "relative_intensity": null, "raman_active": true, "kinetic_energy": "O 88%"}, {"frequency_cm-1": 67, "symmetry": "Bg", "relative_intensity": null, "raman_active": true, "kinetic_energy": "Ba 81%"}, {"frequency_cm-1": 71, "symmetry": "Au (∥ b)", "relative_intensity": 1, "raman_active": false, "kinetic_energy": "Ba 90%"}, {"frequency_cm-1": 75, "symmetry": "Ag", "relative_intensity": null, "raman_active": true, "kinetic_energy": "Ba 88%"}, {"frequency_cm-1": 77, "symmetry": "Bu (⊥ b)", "relative_intensity": 0, "raman_active": false, "kinetic_energy": "Ba 91%"}, {"frequency_cm-1": 88, "symmetry": "Bu (⊥ b)", "relative_intensity": 2, "raman_active": false, "kinetic_energy": "Ba 94%"}, {"frequency_cm-1": 93, "symmetry": "Bg", "relative_intensity": null, "raman_active": true, "kinetic_energy": "O 94%"}, {"frequency_cm-1": 96, "symmetry": "Ag", "relative_intensity": null, "raman_active": true, "kinetic_energy": "Ba 99%"}, {"frequency_cm-1": 96, "symmetry": "Bg", "relative_intensity": null, "raman_active": true, "kinetic_energy": "Ba 88%"}, {"frequency_cm-1": 98, "symmetry": "Au (∥ b)", "relative_intensity": 21, "raman_active": false, "kinetic_energy": "Ba 55%, O 21%"}, {"frequency_cm-1": 102, "symmetry": "Ag", "relative_intensity": null, "raman_active": true, "kinetic_energy": "Ba 96%"}, {"frequency_cm-1": 105, "symmetry": "Bu (⊥ b)", "relative_intensity": 16, "raman_active": false, "kinetic_energy": "Ba 58%, O 17%"}, {"frequency_cm-1": 115, "symmetry": "Bu (⊥ b)", "relative_intensity": 15, "raman_active": false, "kinetic_energy": "Ba 55%, O 15%"}, {"frequency_cm-1": 126, "symmetry": "Au (∥ b)", "relative_intensity": 0, "raman_active": false, "kinetic_energy": "O 55%, Sb 21%, Ru 18%"}, {"frequency_cm-1": 128, "symmetry": "Bg", "relative_intensity": null, "raman_active": true, "kinetic_energy": "O 80%, La 19%"}, {"frequency_cm-1": 142, "symmetry": "Ag", "relative_intensity": null, "raman_active": true, "kinetic_energy": "O 56%, Ba 23%, La 21%"}, {"frequency_cm-1": 144, "symmetry": "Bu (⊥ b)", "relative_intensity": 0, "raman_active": false, "kinetic_energy": "O 48%, Sb 24%, Ru 20%"}, {"frequency_cm-1": 155, "symmetry": "Ag", "relative_intensity": null, "raman_active": true, "kinetic_energy": "O 71%, La 18%"}, {"frequency_cm-1": 170, "symmetry": "Bg", "relative_intensity": null, "raman_active": true, "kinetic_energy": "La 67%, O 20%"}, {"frequency_cm-1": 171, "symmetry": "Ag", "relative_intensity": null, "raman_active": true, "kinetic_energy": "La 59%, O 23%, Ba 18%"}, {"frequency_cm-1": 175, "symmetry": "Au (∥ b)", "relative_intensity": 44, "raman_active": false, "kinetic_energy": "La 62%, O 30%"}, {"frequency_cm-1": 175, "symmetry": "Bu (⊥ b)", "relative_intensity": 46, "raman_active": false, "kinetic_energy": "La 61%, O 29%"}, {"frequency_cm-1": 182, "symmetry": "Bu (⊥ b)", "relative_intensity": 35, "raman_active": false, "kinetic_energy": "La 39%, Sb 30%, O 28%"}, {"frequency_cm-1": 184, "symmetry": "Ag", "relative_intensity": null, "raman_active": true, "kinetic_energy": "La 66%, O 30%"}, {"frequency_cm-1": 189, "symmetry": "Bu (⊥ b)", "relative_intensity": 17, "raman_active": false, "kinetic_energy": "Ru 37%, O 30%, La 20%", "motion": "shifts RuO₆ groups"}, {"frequency_cm-1": 211, "symmetry": "Au (∥ b)", "relative_intensity": 2, "raman_active": false, "kinetic_energy": "O 98%", "motion": "bends SbO₆ groups"}, {"frequency_cm-1": 224, "symmetry": "Au (∥ b)", "relative_intensity": 0, "raman_active": false, "kinetic_energy": "O 100%", "motion": "bends RuO₆ groups"}, {"frequency_cm-1": 235, "symmetry": "Au (∥ b)", "relative_intensity": 3, "raman_active": false, "kinetic_energy": "O 99%", "motion": "bends SbO₆ groups"}, {"frequency_cm-1": 263, "symmetry": "Bu (⊥ b)", "relative_intensity": 2, "raman_active": false, "kinetic_energy": "O 98%", "motion": "bends RuO₆ groups"}, {"frequency_cm-1": 267, "symmetry": "Au (∥ b)", "relative_intensity": 0, "raman_active": false, "kinetic_energy": "O 95%", "motion": "bends RuO₆ groups"}, {"frequency_cm-1": 280, "symmetry": "Bu (⊥ b)", "relative_intensity": 1, "raman_active": false, "kinetic_energy": "O 97%"}, {"frequency_cm-1": 322, "symmetry": "Au (∥ b)", "relative_intensity": 32, "raman_active": false, "kinetic_energy": "Sb 48%, O 47%", "motion": "bends SbO₆ groups"}, {"frequency_cm-1": 327, "symmetry": "Bu (⊥ b)", "relative_intensity": 39, "raman_active": false, "kinetic_energy": "O 48%, Sb 45%", "motion": "bends SbO₆ groups"}, {"frequency_cm-1": 330, "symmetry": "Bg", "relative_intensity": null, "raman_active": true, "kinetic_energy": "O 99%", "motion": "bends RuO₆ groups"}, {"frequency_cm-1": 335, "symmetry": "Bu (⊥ b)", "relative_intensity": 53, "raman_active": false, "kinetic_energy": "O 49%, Sb 26%, Ru 22%"}, {"frequency_cm-1": 338, "symmetry": "Ag", "relative_intensity": null, "raman_active": true, "kinetic_energy": "O 99%", "motion": "bends RuO₆ groups"}, {"frequency_cm-1": 339, "symmetry": "Au (∥ b)", "relative_intensity": 14, "raman_active": false, "kinetic_energy": "O 49%, Ru 49%", "motion": "bends RuO₆ groups"}, {"frequency_cm-1": 344, "symmetry": "Bu (⊥ b)", "relative_intensity": 20, "raman_active": false, "kinetic_energy": "O 49%, Ru 49%", "motion": "bends RuO₆ groups"}, {"frequency_cm-1": 352, "symmetry": "Bg", "relative_intensity": null, "raman_active": true, "kinetic_energy": "O 99%", "motion": "bends SbO₆ groups"}, {"frequency_cm-1": 358, "symmetry": "Ag", "relative_intensity": null, "raman_active": true, "kinetic_energy": "O 100%", "motion": "bends SbO₆ groups"}, {"frequency_cm-1": 362, "symmetry": "Ag", "relative_intensity": null, "raman_active": true, "kinetic_energy": "O 100%", "motion": "bends RuO₆ groups"}, {"frequency_cm-1": 398, "symmetry": "Ag", "relative_intensity": null, "raman_active": true, "kinetic_energy": "O 97%", "motion": "bends SbO₆ groups"}, {"frequency_cm-1": 407, "symmetry": "Bu (⊥ b)", "relative_intensity": 6, "raman_active": false, "kinetic_energy": "O 82%", "motion": "bends RuO₆ groups"}, {"frequency_cm-1": 489, "symmetry": "Bu (⊥ b)", "relative_intensity": 86, "raman_active": false, "kinetic_energy": "O 93%", "motion": "stretches Ru–O antisymmetrically"}, {"frequency_cm-1": 491, "symmetry": "Au (∥ b)", "relative_intensity": 94, "raman_active": false, "kinetic_energy": "O 92%", "motion": "stretches Ru–O antisymmetrically"}, {"frequency_cm-1": 504, "symmetry": "Ag", "relative_intensity": null, "raman_active": true, "kinetic_energy": "O 100%", "motion": "stretches Ru–O antisymmetrically"}, {"frequency_cm-1": 507, "symmetry": "Bg", "relative_intensity": null, "raman_active": true, "kinetic_energy": "O 100%", "motion": "stretches Ru–O antisymmetrically"}, {"frequency_cm-1": 526, "symmetry": "Bg", "relative_intensity": null, "raman_active": true, "kinetic_energy": "O 100%", "motion": "stretches Sb–O antisymmetrically"}, {"frequency_cm-1": 527, "symmetry": "Ag", "relative_intensity": null, "raman_active": true, "kinetic_energy": "O 100%", "motion": "stretches Sb–O antisymmetrically"}, {"frequency_cm-1": 545, "symmetry": "Bu (⊥ b)", "relative_intensity": 100, "raman_active": false, "kinetic_energy": "O 93%", "motion": "stretches La–O"}, {"frequency_cm-1": 586, "symmetry": "Au (∥ b)", "relative_intensity": 29, "raman_active": false, "kinetic_energy": "O 95%", "motion": "stretches Sb–O antisymmetrically"}, {"frequency_cm-1": 589, "symmetry": "Bu (⊥ b)", "relative_intensity": 29, "raman_active": false, "kinetic_energy": "O 94%", "motion": "stretches Sb–O antisymmetrically"}, {"frequency_cm-1": 709, "symmetry": "Ag", "relative_intensity": null, "raman_active": true, "kinetic_energy": "O 98%", "motion": "stretches La–O"}, {"frequency_cm-1": 711, "symmetry": "Bu (⊥ b)", "relative_intensity": 0, "raman_active": false, "kinetic_energy": "O 92%", "motion": "stretches La–O"}, {"frequency_cm-1": 730, "symmetry": "Ag", "relative_intensity": null, "raman_active": true, "kinetic_energy": "O 100%", "motion": "stretches La–O"}]}, "ground_state": {"method": "r²SCAN", "program": "dft", "energy_above_hull_meV_per_atom": 0, "magnetic_order": "antiferromagnetic"}, "notes_on_the_results": {"notes": ["The second strongest line, at 491 cm⁻¹, is 94% as strong as the strongest, so a small error could make them change places.", "The Born charges, as means over directions and each element's atoms, are 2.69 for Ba, 4.91 for La, 5.93 for Ru, 5.26 for Sb and −2.65 for O. A line's dipole needn't follow from the mean Born charges, since their principal values run from −4.82 to −1.61 for O.", "The remaining notes are on the crystal's structure and ground state.", "The crystal's relaxation began in space group P-1 with 20 atoms in the primitive cell, and ended within 0.03 Å of the higher symmetry of space group C2/m.", "A non-collinear magnetic order, of which none was calculated, is likely to be lower.", "Without a U, the gap in r²SCAN of a compound with moments on an open d shell can be several times too narrow."]}, "run_times": {"this_property": ["r²SCAN finite-difference Γ-point phonons with their ground state (40 atoms, 32 k-points, spin-polarised): 28 min on 16 vCPUs (AMD EPYC).", "r²SCAN single point with Berry-phase polarisation, 61 runs (40 atoms, 45 k-points, spin-polarised): 36 s to 3.5 min each on 16 vCPUs, summing to 82 min.", "HSE06 single point (40 atoms, 12 k-points, spin-polarised): 51 s on 16 vCPUs (AMD EPYC).", "HSE06 DFPT permittivity and Born charges with their ground state (40 atoms, 12 k-points, further k-points of its own for the field's response, spin-polarised): 22 min on 32 vCPUs (Intel Xeon).", "Together these used 41 vCPU-hours."]}}